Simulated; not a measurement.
{"formula": "Li2Cu2TeO6", "space_group": "C2/m", "property": "magnetic ground state among collinear orders", "method": {"name": "r²SCAN+U (U = 3 eV on Cu)", "program": "dft", "known_error": "It can choose the wrong order, or give one to a crystal that really has none, and on three antiferromagnets of divalent Cu in our tests, r²SCAN with a U made the strongest coupling 1.3 to 1.9 times the measured one. Its competing phases and elements may have used one too. Put on one zero, their energies agreed within 0.13 meV per atom in nine of ten, but about one magnetic run in fifty ended in another state."}, "notes": ["The moments are spins alone, and a site's is that within a sphere whose radius is about 0.4 of its atom's shortest bond.", "A label such as O1 counts that element's sites, in the structure's order.", "The values with spin–orbit coupling rest on a further run, with no atom moved and the spins started along c. All the others leave it out.", "In our tests on ten oxides and oxychlorides of divalent Cu, the gap in r²SCAN with a U missed measured ones by 0.4 eV on average, and was from 1.0 too narrow to 0.4 too wide."], "caution": "Some of these results are doubtful; see the notes after them.", "structure": {"cell": {"a": 5.658, "b": 8.601, "c": 5.343, "beta": 115.42}, "sites": [["Li", "4g", 0, 0.1987, 0], ["Cu", "4h", 0, 0.3365, 0.5], ["Te", "2c", 0, 0, 0.5], ["O", "4i", 0.2366, 0, 0.3179], ["O", "8j", 0.1956, 0.1656, 0.7438]], "relaxed_in": "r²SCAN+U (U = 3 eV on Cu)", "starting_structure": "a calculated one from the Materials Project"}, "values": {"magnetic_order": "antiferromagnetic", "kind_of_order_is_decided_in_this_method": true, "net_moment_μB_per_formula_unit": 0.0, "site_moments_μB": {"Cu": [0.68, -0.68], "O1": [0.11, -0.11], "O2": [0.08, -0.08]}, "with_spin_orbit": {"sizes_of_spin_moments_μB": {"Cu": 0.68}}, "without_it_on_the_same_k_points": {"sizes_of_spin_moments_μB": {"Cu": 0.68}}, "list_of_orders": [{"order": "the ground state's order (spins opposed in none of the Cu–Cu pairs at 2.81 Å, half at 3.20 Å and none at 5.34 Å)", "energy_meV_per_magnetic_atom": -9.8}, {"order": "spins opposed in none of the Cu–Cu pairs at 2.81 Å, half at 3.20 Å and all at 5.34 Å", "energy_meV_per_magnetic_atom": -9.6}, {"order": "spins opposed in all of the Cu–Cu pairs at 2.81 Å, all at 3.20 Å and all at 5.34 Å", "energy_meV_per_magnetic_atom": -5.5}, {"order": "spins opposed in all of the Cu–Cu pairs at 2.81 Å, all at 3.20 Å and none at 5.34 Å", "energy_meV_per_magnetic_atom": -5.2}, {"order": "parallel spins", "energy_meV_per_magnetic_atom": 0}]}, "ground_state": {"method": "r²SCAN+U", "program": "dft", "energy_above_hull_meV_per_atom": 0}, "notes_on_the_results": {"notes": ["By their coarse meshes of k-points, the list's energies can be several meV off.", "Spins are parallel out to 2.81 Å, and opposed in half of the Cu–Cu pairs at 3.20 Å. The spins form (110) layers 1.4 to 3.0 Å apart, two up and two down.", "This is the lowest state found from 13 collinear starts. The list's distances and energies, per Cu, are from rougher runs with fewer k-points, on the structure relaxed from parallel spins. With the full k-points, and relaxed only where that promised a gain, this state lies 9.8 meV per Cu below parallel spins. Relaxing this order promised next to no gain, so its structure is the one to which the parallel start relaxed. The list leaves out further states, from −3.9 up.", "The electrons with a U may settle in several states, and this is the lowest that a search found in this cell."]}}